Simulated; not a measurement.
{"material": "P6₃/mmc PdTe(10-10) on P6₃/mmc PtSn(10-10)", "family": "joints between two conductors", "design": {"substrate": "PtSn", "film": "PdTe", "fit": 1}, "method": "One abrupt interface between two stoichiometric slabs in vacuum, at 0 K, with the film strained to the substrate. Indices are on the axes of each space group's standard setting. Each crystal was relaxed beforehand in r²SCAN+rVV10 in VASP. The learned potential PET-MAD ranked its faces and endings, and with D3 chose the arrangement, and but for magnetic metals and some other magnets set the film's thinning and inner displacements and each slab's far face, which DFT holds as they are. r²SCAN+rVV10 in our DFT code (PAW, 480 eV, dipole correction) relaxed up to 6 Å on each side of the interface, and the same atoms of each slab alone, for up to three pairs of endings. The values are those of the pair with the highest work of separation less the cost of its two cuts, which is the potential's less what the bare slabs gain in DFT.", "check_against_measurements": {"summary": "The works were compared with published values for 30 pairs. The 6 pairs of solid elements, whose values rest on estimated surface energies, were 0.27 J/m² off (root mean square), but the 24 of a metal on a carbide, nitride or boride, mostly measured as liquid drops and then raised by 28% (the median by which the solid metals' calculated surface energies exceed their liquids' measured surface tensions), were 1.3 J/m² too high on average, and their differences hardly beat predicting none (1.15 against 1.26 J/m²). The work functions of 41 faces, nearly all of elements, were 0.31 eV off, and 0.11 eV too low on average. Works between other compounds, and the distance, are unchecked. About a fifth of the library was added after this comparison: most of its magnets, ordered alloys and semimetals, every crystal of over 24 atoms, and those with Pr, Nd or a noble gas.", "properties": {"work of separation": {"bar": "missed, with an error in a change of 1.18 J/m², against a bar of 0.45 and 1.44 for predicting no change", "least_change_taken_as_resolved": "1.45 J/m²"}, "contact potential": {"bar": "missed, with an error in a change of 0.41 eV, against a bar of 0.30 and 0.82 for predicting no change", "least_change_taken_as_resolved": "0.45 eV"}}}, "warnings": ["Nothing tests how far the two crystals would react in time, or whether this interface could be grown. Other faces, endings or oxygen contents can give very different values."], "substrate": {"formula": "PtSn", "space_group": "P6_3/mmc", "lattice_lengths_A": [4.128, 4.128, 5.466], "face": "(10-10)", "cells_in_the_ending": 1, "outer_planes_before_relaxing": "Sn, Pt₂ at 1.2 Å, Sn at 2.4 Å", "on_the_relaxed_bare_face": "each element's outermost atom lies at a depth of 0.0 Å for Sn and 1.1 Å for Pt", "bare_work_function_eV": 4.53}, "film": {"formula": "PdTe", "space_group": "P6_3/mmc", "lattice_lengths_A": [4.17, 4.17, 5.708], "face": "(10-10)", "cells_in_the_ending": 1, "outer_planes_before_relaxing": "Te, Pd₂ at 1.2 Å, Te at 2.4 Å", "on_the_relaxed_bare_face": "each element's outermost atom lies at a depth of 0.0 Å for Te and 1.2 Å for Pd", "note": "The lattice lengths are the unstrained crystal's, and the bare levels the strained film's.", "bare_work_function_eV": 4.93}, "fit": "1 cell of PdTe(10-10) on 1 of PtSn(10-10), with [1-210] along [1-210], in 22.6 Å² and 32 atoms; the film is strained by −1.0% and −4.2% in the plane and +3.3% along its normal", "values": {"work_of_separation_J_per_m2": 1.78, "shortest_distance_across_A": 2.76, "contact_potential_eV": 0.4}, "standard_errors": {}, "definitions": {"work_of_separation_J_per_m2": "The energy to part the interface into two relaxed slabs, with the film still strained.", "shortest_distance_across_A": "The shortest distance between an atom of the substrate and one of the film.", "contact_potential_eV": "The film's work function less the substrate's, on the bare faces that join."}, "search": ["the learned potential PET-MAD, with D3's dispersion, relaxed 32 placings, and has a work of separation of 1.84 J/m² for this one", "PtSn ends, before relaxing and in one cell of its face, in Sn, Pt₂ at 1.2 Å, Sn at 2.4 Å", "PdTe ends, before relaxing and in one cell of its face, in Te, Pd₂ at 1.2 Å, Te at 2.4 Å"], "other_endings": [], "bonding": "shortest distance across 2.76 Å (Pd–Sn, the film's atom first); contacts within 1.17 times their covalent radii and 0.7 Å of both atoms' shortest: Pd–Sn 8.9 per nm² at 2.76–2.77 Å, Te–Pt 8.9 per nm² at 2.77 Å", "structure": {"cell_A": [[4.128, 0.0, 0.0], [0.0, 5.466, 0.0], [0.0, 0.0, 40.96]], "symbols": "Sn Pt Pt Sn Sn Pt Pt Sn Sn Pt Pt Sn Sn Pt Pt Sn Te Pd Pd Te Te Pd Pd Te Te Pd Pd Te Te Pd Pd Te", "substrate_atoms": 16, "positions_from_the_learned_potential_A": [[4.13, 1.37, 6.64], [2.06, 5.45, 7.7], [2.06, 2.76, 7.7], [4.13, 4.1, 8.83], [2.07, 1.37, 10.03], [4.13, 5.47, 11.21], [4.13, 2.73, 11.21], [2.06, 4.1, 12.39], [0.0, 1.37, 13.58], [2.06, 5.46, 14.75], [2.06, 2.73, 14.75], [4.13, 4.1, 15.95], [2.06, 1.37, 17.1], [4.12, 5.47, 18.29], [4.12, 2.74, 18.29], [2.06, 4.1, 19.5], [2.07, 4.14, 34.32], [0.01, 0.02, 33.06], [0.01, 2.78, 33.06], [2.07, 1.41, 31.96], [0.0, 4.14, 30.58], [2.06, 0.05, 29.38], [2.07, 2.77, 29.38], [0.0, 1.41, 28.14], [2.06, 4.15, 26.91], [0.01, 0.04, 25.65], [4.12, 2.77, 25.66], [2.06, 1.4, 24.42], [0.0, 4.13, 23.17], [2.07, 0.0, 21.9], [2.06, 2.76, 21.91], [4.13, 1.38, 20.69]], "relaxed_positions_A": [[4.13, 1.37, 6.64], [2.06, 5.45, 7.7], [2.06, 2.76, 7.7], [4.13, 4.1, 8.83], [2.07, 1.37, 10.03], [4.13, 5.47, 11.21], [4.13, 2.73, 11.21], [2.06, 4.1, 12.39], [0.0, 1.37, 13.58], [2.06, 5.47, 14.76], [2.06, 2.74, 14.76], [4.13, 4.1, 15.97], [2.06, 1.37, 17.12], [4.12, 5.47, 18.32], [4.13, 2.74, 18.32], [2.06, 4.11, 19.53], [2.07, 4.12, 34.35], [0.01, 0.01, 33.09], [0.01, 2.77, 33.09], [2.07, 1.39, 31.99], [0.0, 4.13, 30.61], [2.06, 0.04, 29.41], [2.07, 2.76, 29.41], [-0.0, 1.4, 28.16], [2.06, 4.13, 26.93], [0.0, 0.03, 25.67], [4.13, 2.77, 25.67], [2.06, 1.39, 24.46], [-0.0, 4.12, 23.19], [2.07, 0.01, 21.93], [2.06, 2.76, 21.94], [4.13, 1.38, 20.73]], "largest_force_eV_per_A": 0.018}, "run_times": ["structure search with the learned potential PET-MAD and D3 (32 atoms): 78 s on 16 vCPUs (AMD EPYC).", "r²SCAN+rVV10 relaxation of a slab in our DFT code, 3 runs (16 to 32 atoms): 31 to 60 s each on 16 vCPUs (AMD EPYC, Intel Xeon).", "r²SCAN+rVV10 single point of a slab in our DFT code, 3 runs (16 to 32 atoms): 21 to 55 s each on 16 vCPUs (AMD EPYC)."]}